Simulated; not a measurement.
{"reaction": "Sb(iBu)Cl2 → SbCl2 + iBu", "what": "Loss of iBu from dichloro(isobutyl)antimony as a radical, in the gas", "ligands": {"iBu": "isobutyl"}, "about": "Each species is calculated as one uncharged molecule in vacuum, in its lowest form found, whatever its form in a real solid, liquid or vapour. Molecules are chosen to fill series, and some have never been made.", "series": ["Loss of iBu from M(iBu)Cl2 as a radical, in the gas", "Loss of X from SbCl2X as a radical, in the gas", "Loss of iBu from Sb(iBu)Z2 as a radical, in the gas"], "method": {"program": "Our DFT code, in Gaussian basis sets, with all electrons and scalar relativity (X2C).", "structures": "Shapes, conformers and spins were searched with the learned potential OrbMol-v2. The lowest few of each spin were then relaxed in PBE0-D3(BJ), which also gave the harmonic vibrations. That used x2c-TZVPPall on C and H, and the energies' basis on other atoms.", "energies": "Single points on those structures, each with a search for lower electronic states, in x2c-TZVPPall (quadruple zeta from K on) with added diffuse functions, and with no counterpoise correction. Open shells are unrestricted, and so is a singlet where that lowers it. Each species has the spin that is lowest in ωB97M-V, which is the main method. ωB97M(2) is a double hybrid.", "CCSD(T)": "On restricted Hartree–Fock orbitals, in x2c-TZVPPall, plus MP2's change on going to x2c-QZVPPall with added diffuse functions. Hf to Hg instead have cc-pwCVTZ-PP and cc-pwCVQZ-PP, with core potentials. The valence is correlated, with any shells just under it, and the rest is frozen. It isn't extrapolated to a complete basis.", "ωB97M-V in PySCF": "A repeat in a second code, PySCF, on the same structures, in def2-TZVPPD, which has core potentials beyond Kr and otherwise no relativity.", "thermal_terms": "An ideal gas at 1 bar, of rigid rotors with PBE0-D3(BJ)'s unscaled harmonic vibrations. The entropy of modes under about 100 cm⁻¹ is damped by Grimme's formula. Only one conformer counts, so entropies and free energies of floppy molecules are rough. All the methods share these terms, and the spin–orbit shift.", "charges_and_bond_orders": "Intrinsic charges and spin populations come from our DFT code's own form of intrinsic atomic orbitals, and bond orders are Wiberg–Mayer indices in similar orbitals.", "spin_orbit_coupling": "Its shift is that of self-consistent two-component PBE0, in a triple-zeta basis with spin–orbit core potentials on heavy atoms. A light degenerate radical has its first-order lowering instead, and a free F, Cl or Br atom has its hydride's shift plus that lowering (an atom's from our DFT code's built-in PBE atom)."}, "check_against_measurements": "On 36 measured main-group bond enthalpies (nearly all to H, halogens or alkyls, and none of them to Ga or In), ωB97M-V is off by a mean of 10 kJ/mol (3.1%), and passes the marks that were set beforehand. Its changes between like molecules are 18% off, and 40 of the 40 clear ones have the right sign. The other methods' mean errors are PBE0-D3(BJ) 4.7% on 39, r²SCAN-D4 5.4% on 39, ωB97M(2) 3.3%, CCSD(T) 3.3% on 38. Cases that the two ωB97M functionals were probably fitted to don't count for those.", "check_of_the_search": "Of 139 random reactions that were searched again, with 2.5 times the effort and other random starts, 0 of 263 species and 2 of 32 saddles came out over 4 kJ/mol lower. The largest fall in a barrier was 41 kJ/mol (13%). The reaction enthalpies moved by a mean of 0.1 kJ/mol (0.04%). That leaves out 1 whose repeat hadn't ended.", "products_less_reactants": {"enthalpy_at_298_K_kJ_per_mol": {"ωB97M-V": 239.1, "PBE0-D3(BJ)": 233.6, "r²SCAN-D4": 217.1, "ωB97M(2)": 248.7, "CCSD(T)": 244.9, "ωB97M-V in PySCF": 238.3}, "agreement": "The 6 values agree on its sign. They span 32 kJ/mol, or 13% of ωB97M-V's.", "its_parts_kJ_per_mol": {"ωB97M-V electronic energy": 252.3, "spin–orbit shift": -1.0, "PBE0-D3(BJ) zero-point energy": -13.9, "heating to 298 K": 1.6}, "PBE0-D3(BJ)_entropy_at_298_K_J_per_mol_K": 188, "ωB97M-V_Gibbs_energy_at_1_bar_kJ_per_mol": {"298 K": 183, "500 K": 143, "700 K": 102}, "D3(BJ)_dispersion's_part_of_PBE0's_value_kJ_per_mol": 16.5}, "the_broken_bond_in_PBE0-D3(BJ)": {"ligand": "iBu", "distances_Å": {"Sb–C": 2.152}, "bond_order": 0.92, "relaxed_force_constant_N_per_m": 200, "ligand's_intrinsic_charge_e": -0.18, "ligand's_Bader_charge_e": -0.27, "electronic_energy_to_part_the_unrelaxed_fragments_kJ_per_mol": 274, "their_relaxation_afterwards_kJ_per_mol": {"the rest": 0, "the ligand": -27}}, "ceilings_on_the_rate": {"method": "A rough ceiling, as no path was searched: the equilibrium constant, times the rate at which the two products would rejoin if every collision of hard spheres 5 Å across did so, and at most kT/h. A barrier to rejoining, a change of spin or the need to line up makes the real rate lower, perhaps by powers of ten. It's the forward rate alone, in the high-pressure limit, so a small molecule at a reactor's pressure can be far slower, and a surface far faster. The rates aren't checked against measurements, and an error of 10 kJ/mol changes one 8-fold at 300 °C. The methods share their entropies, whose error can be tenfold too, and isn't in the spread.", "200 °C": {"log10_of_the_rate_per_s": {"ωB97M-V": -6.6, "PBE0-D3(BJ)": -6.0, "r²SCAN-D4": -4.2, "ωB97M(2)": -7.6, "CCSD(T)": -7.2}, "spread_across_methods_in_powers_of_ten": 3.5, "in_ωB97M-V": {"set_by": "the products' parting", "ΔH_kJ_per_mol": 238, "log10_of_the_prefactor_of_exp(−ΔH/RT)_per_s": 19.7}}, "300 °C": {"log10_of_the_rate_per_s": {"ωB97M-V": -1.9, "PBE0-D3(BJ)": -1.4, "r²SCAN-D4": 0.1, "ωB97M(2)": -2.8, "CCSD(T)": -2.5}, "spread_across_methods_in_powers_of_ten": 2.9, "in_ωB97M-V": {"set_by": "the products' parting", "ΔH_kJ_per_mol": 237, "log10_of_the_prefactor_of_exp(−ΔH/RT)_per_s": 19.7}}, "400 °C": {"log10_of_the_rate_per_s": {"ωB97M-V": 1.3, "PBE0-D3(BJ)": 1.7, "r²SCAN-D4": 3.0, "ωB97M(2)": 0.6, "CCSD(T)": 0.9}, "spread_across_methods_in_powers_of_ten": 2.5, "in_ωB97M-V": {"set_by": "the products' parting", "ΔH_kJ_per_mol": 236, "log10_of_the_prefactor_of_exp(−ΔH/RT)_per_s": 19.7}}}, "species": [{"species": "Sb(iBu)Cl2", "name": "dichloro(isobutyl)antimony", "formula": "C4H9Cl2Sb", "spin": "singlet", "starts_relaxed": {"by the learned potential": 32, "by DFT, until clearly higher": 3}, "in_PBE0-D3(BJ)": {"bonds_to_the_centre": [{"ligand": "iBu", "count": 1, "distances_Å": {"Sb–C": 2.152}, "bond_order": 0.92, "relaxed_force_constant_N_per_m": 200, "ligand's_intrinsic_charge_e": -0.18}, {"ligand": "Cl", "count": 2, "distances_Å": {"Sb–Cl": 2.353}, "bond_order": 0.84, "relaxed_force_constant_N_per_m": 206, "ligand's_intrinsic_charge_e": -0.39}], "angles_degrees": {"C–Sb–Cl": [93, 94], "Cl–Sb–Cl": [98]}, "centre's_charge_e": {"intrinsic": 0.96, "Bader": 1.4}, "dipole_moment_D": 3.45, "highest_filled_level_eV": -7.37, "orbital_gap_eV": 5.85, "zero_point_energy_kJ_per_mol": 325.3, "entropy_at_298_K_J_per_mol_K": 436, "strongest_harmonic_infrared_bands_[cm⁻¹,km/mol]": [[350, 71], [364, 39], [3038, 24], [3092, 39], [3123, 64]], "atoms_Å": "Sb 0.000 0.000 0.000; C 1.874 -1.248 -2.607; C 2.644 -0.940 -1.330; C 4.115 -0.692 -1.634; C 2.054 0.252 -0.589; H 0.832 -1.518 -2.409; H 2.323 -2.086 -3.144; H 1.871 -0.384 -3.278; H 2.578 -1.812 -0.671; H 4.680 -0.494 -0.721; H 4.234 0.170 -2.296; H 4.564 -1.557 -2.128; H 2.590 0.464 0.339; H 2.083 1.156 -1.207; Cl 0.078 1.770 1.548; Cl 0.479 -1.772 1.476"}}, {"species": "SbCl2", "name": "antimony dichloride", "formula": "Cl2Sb", "spin": "doublet", "⟨S²⟩_in_ωB97M-V": 0.754, "starts_relaxed": {"by the learned potential": 8, "by DFT, until clearly higher": 3}, "in_PBE0-D3(BJ)": {"bonds_to_the_centre": [{"ligand": "Cl", "count": 2, "distances_Å": {"Sb–Cl": 2.336}, "bond_order": 0.94, "relaxed_force_constant_N_per_m": 220, "ligand's_intrinsic_charge_e": -0.35}], "angles_degrees": {"Cl–Sb–Cl": [98]}, "centre's_charge_e": {"intrinsic": 0.7, "Bader": 1.08}, "centre's_intrinsic_spin_population": 0.9, "dipole_moment_D": 2.43, "highest_filled_level_eV": -6.36, "orbital_gap_eV": 3.0, "zero_point_energy_kJ_per_mol": 5.2, "entropy_at_298_K_J_per_mol_K": 310, "strongest_harmonic_infrared_bands_[cm⁻¹,km/mol]": [[126, 2], [361, 79], [379, 32]], "atoms_Å": "Sb 0.000 0.000 0.000; Cl 1.176 -1.853 0.801; Cl -2.117 -0.566 0.812"}}, {"species": "iBu", "name": "isobutyl radical", "formula": "C4H9", "smiles": "[CH2]C(C)C", "spin": "doublet", "⟨S²⟩_in_ωB97M-V": 0.753}], "run_times": ["search over shapes, conformers and spins, with the learned potential OrbMol-v2, 3 runs (3 to 16 atoms): 16 to 97 s each on 4 vCPUs (AMD EPYC).", "PBE0-D3(BJ) relaxations and vibrations, in our DFT code (16 atoms): 239 s on 8 vCPUs (AMD EPYC).", "single points in four functionals, with PBE0's charges and bond orders, in our DFT code (16 atoms): 119 s on 8 vCPUs (AMD EPYC).", "PBE0-D3(BJ) relaxations and vibrations, in our DFT code, 2 runs (3 to 13 atoms): 43 to 115 s each on 4 vCPUs (AMD EPYC).", "single points in four functionals, with PBE0's charges and bond orders, in our DFT code, 2 runs (3 to 13 atoms): 29 to 35 s each on 4 vCPUs (AMD EPYC).", "PBE0 single points without and with spin–orbit coupling, in our DFT code (16 atoms): 15 s on 8 vCPUs (AMD EPYC).", "CCSD(T) in a triple-zeta basis, and MP2 in a quadruple-zeta one, in our DFT code (16 atoms): 328 s on 16 vCPUs (AMD EPYC).", "PBE0 single points without and with spin–orbit coupling, in our DFT code, 2 runs (3 to 13 atoms): 18 to 27 s each on 4 vCPUs (AMD EPYC).", "CCSD(T) in a triple-zeta basis, and MP2 in a quadruple-zeta one, in our DFT code, 2 runs (3 to 13 atoms): 17 to 80 s each on 8 vCPUs (AMD EPYC).", "PBE0-D3(BJ) single points of the two unrelaxed fragments, in our DFT code (3 atoms): 10 s on 4 vCPUs (AMD EPYC)."]}